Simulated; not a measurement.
{"formula": "Pd2InSi", "space_group": "Pmmn", "property": "optical response and colour of a metal", "method": {"name": "r²SCAN", "program": "dft", "known_error": "In our tests on 21 metals, its reflectance near 633 nm missed the measured one by 4 percentage points in the median, but by 19 to 28 in copper, TiN and AuAl₂, and in an earlier test by 38 in VN."}, "notes": ["The spectrum is that of independent particles, without local fields or spin–orbit coupling. The free electrons' damping isn't calculated, but taken as 0.1 eV. The transitions between bands are smeared by 0.1 eV, and their lifetimes, which would smooth peaks and dips, are left out.", "A reflectance is a flat surface's at normal incidence, and the colour is that of its mirror reflection in daylight. They and ε are means over polarisations. The film is free-standing and has that mean ε, and the sunlight is AM1.5G. The sphere is far smaller than the wavelength, and a value for a range is a mean over photon energy. The dip is the lowest clear local minimum from 390 to 750 nm, and its place is only rough.", "The lowest plasmon is taken as the first energy at which ε₁ rises through zero with an ε₂ under 2, or under 5 if that zero is sharp. The strongest peak of energy loss can lie far higher. Over 8 eV ε₁ often grazes zero, so the plasmon can be many eV wide, and another zero could have counted. Its energy hasn't been tested against measurement."], "values": {"unscreened_plasma_energy_of_free_electrons_eV": 5.65, "least_unscreened_plasma_energy_over_polarisations_eV": 4.73, "polarisation_of_plasmon_and_onset": "along a", "lowest_plasmon_eV": 10.86, "interband_onset_eV": null, "reflectance_percent": {"450 nm": 56, "550 nm": 55, "633 nm": 52, "650 nm": 53}, "permittivity_at_633_nm": {"ε1": -1.4, "ε2": 15}, "dip_in_reflectance": {"wavelength_nm": 630, "reflectance_percent": 52}, "interband_ε2": {"0.5 eV": 36, "0.75 eV": 32, "1 eV": 31, "1.25 eV": 28, "1.5 eV": 20, "2 eV": 16, "3 eV": 12, "5 eV": 6.8}, "plasmonic_quality_−ε1/ε2_at_633_nm": 0.09, "colour_CIELAB": {"L*": 79, "a*": -1, "b*": -1, "C*": 2}, "sunlight_absorbed_by_an_opaque_piece_percent": 37, "daylight_through_a_10_nm_film_percent": 26, "width_of_hyperbolic_range_eV": 0.0, "absorption_of_a_small_sphere_in_water_um2_per_um3": {"400 to 700 nm": 16, "700 to 1350 nm": 6.2}, "mean_interband_ε2_from_800_to_2500_nm": 29}, "structure": {"origin_choice": 2, "cell": {"a": 3.57, "b": 6.098, "c": 6.413}, "sites": [["Pd", "4e", 0.25, 0.0043, 0.1888], ["In", "2a", 0.25, 0.25, 0.5651], ["Si", "2b", 0.25, 0.75, 0.9007]], "relaxed_in": "r²SCAN", "starting_structure": "a calculated one from the Alexandria database"}, "ground_state": {"method": "r²SCAN", "program": "dft", "energy_above_hull_meV_per_atom": 49, "magnetic_order": "none"}, "notes_on_the_results": {"notes": ["The free electrons' plasma energy is 5.65 eV (6.3 along a, 5.8 along b and 4.7 along c). The plasmon is given for light polarised along a, where the crystal conducts best. That polarisation's ε₁ first rises through zero at 4.88 eV, but with an ε₂ of 4.9 that is too damped to count as a plasmon. With such a loss a zero counts only if its width is under a fifth of its energy, and this one's width is 1.94 eV. The lowest zero that is sharp, or has little loss, is the plasmon at 10.86 eV.", "For light polarised along a, the ε₂ of the transitions between bands is already over 1 at 0.3 eV, the lowest energy that is looked at, so no onset is given. A clear window, in which it stays under 1 just above the plasmon, is looked for only where the plasmon lies under 5 eV.", "At 633 nm, by axis, ε is −11 + 15i along a, 4.5 + 9.5i along b and 1.9 + 22i along c. Depending on the polarisation, it reflects 66% along a, 36% along b and 54% along c, a contrast of 31 points by the unrounded values.", "The absorption of a small sphere of it in water has no strong, clear peak between 0.5 and 5 eV, but rises to 61 μm² per μm³ by 5 eV. The sphere's plasmon needs ε₁ near −3.5 and a small ε₂.", "From 1.75 eV to 2.86 eV, ε₁ is negative for one polarisation and positive for another, and that is the widest of several such stretches. But to count as hyperbolic it has to be larger in size than ε₂ in both, and no such range is 0.05 eV wide. Within that stretch it comes nearest at 2.04 eV, where ε is −9.6 + 15i along a, 5.6 + 11i along b and 1.9 + 23i along c.", "The remaining notes are on the crystal's structure and ground state.", "The crystal lies 49 meV per atom above another structure of this formula, one built by analogy with a form of Pd₂InSb, in space group P2_1/c."]}, "run_times": {"this_property": ["r²SCAN single point with independent-particle optics (8 atoms, 450 k-points, 225-point k-mesh for the optics, 116 bands, k·p interpolation between the k-points): 1.9 min on 4 vCPUs (Intel Xeon)."]}}